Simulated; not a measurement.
{"formula": "ErMo2Al4", "space_group": "I4/mmm", "property": "Bader charges", "method": {"name": "r²SCAN, with Bader's analysis of the density", "program": "our DFT code", "known_error": "In our tests on ten compounds of lanthanides with 4f in the core, our DFT code's charge on the lanthanide was 0.03 to 0.08 e higher than VASP's, and no other element's differed by more."}, "notes": ["A Bader charge is not an oxidation state: in a salt it's usually smaller, and in an alloy it also counts how the atoms share the space.", "Our own script averages the atoms' charges, and gives any maximum of the density on a bond between two like atoms of a non-metal or metalloid to those atoms.", "Electrons between the atoms, as in an electride, count as an atom's unless the density has a maximum there.", "The remaining notes are on the crystal's structure and ground state.", "Er is calculated as trivalent, with its 4f electrons held in the core, so their moment and levels are left out. Its PAW file is pslibrary's, regenerated with an added f projector that was set by agreement with VASP."], "structure": {"cell": {"a": 6.69, "c": 5.324}, "sites": [["Er", "2a", 0, 0, 0], ["Mo", "4d", 0, 0.5, 0.25], ["Al", "8h", 0.3059, 0.3059, 0]], "relaxed_in": "r²SCAN", "starting_structure": "a calculated one from the Materials Project"}, "values": {"mean_charges_e": {"Er": 1.44, "Mo": -0.91, "Al": 0.1}, "mean_basin_volumes_Å3": {"Er": 15.9, "Mo": 21.7, "Al": 15.0}}, "ground_state": {"method": "r²SCAN", "program": "our DFT code", "energy_above_hull_meV_per_atom": 3, "magnetic_order_without_4f_moments": "none"}, "run_times": {"this_property": ["Our DFT code, r²SCAN single point with Bader charges (7 atoms, 720 k-points): 26 s on 4 vCPUs (AMD EPYC)."]}}